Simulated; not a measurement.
{"formula": "ScHfRuZn", "space_group": "P4mm", "property": "electric field gradients and quadrupole couplings", "method": {"name": "r²SCAN", "program": "dft", "known_error": "In our tests on 74 crystals, 83 quadrupole couplings of various elements lay typically 10% from the measured ones, and within 25% four times in five, though small ones can be far off."}, "notes": ["The gradients are for atoms at rest. Vzz is the tensor's principal value of largest size. A coupling is the size of eQVzz/h, for the isotope's tabulated quadrupole moment Q (Stone, IAEA, INDC(NDS)-0833, 2021).", "Spin–orbit coupling is left out, which can move the gradients at and beside Hf. In our tests it moved some heavy elements' by next to nothing, and Bi's in Bi₂Se₃ by over half."], "caution": "Some of these results are doubtful; see the notes after them.", "structure": {"cell": {"a": 3.255, "c": 6.608}, "sites": [["Sc", "1a", 0, 0, 0], ["Hf", "1a", 0, 0, 0.4776], ["Ru", "1b", 0.5, 0.5, 0.2521], ["Zn", "1b", 0.5, 0.5, 0.7396]], "relaxed_in": "r²SCAN", "starting_structure": "a calculated one from the Alexandria database"}, "values": {"sites": {"Sc": {"Vzz_1e21_V_per_m2": -1.05, "asymmetry": 0.0, "Vzz_axis": "along c (towards a neighbouring Hf)", "isotope": "45Sc", "quadrupole_coupling_size_MHz": 5.58, "highest_NQR_line_MHz": 1.2}, "Hf": {"Vzz_1e21_V_per_m2": 2.78, "asymmetry": 0.0, "isotope": "177Hf", "quadrupole_coupling_size_MHz": 227, "highest_NQR_line_MHz": 48.6}, "Ru": {"Vzz_1e21_V_per_m2": 1.98, "asymmetry": 0.0, "isotope": "101Ru", "quadrupole_coupling_size_MHz": 22.0, "highest_NQR_line_MHz": 6.61}, "Zn": {"Vzz_1e21_V_per_m2": 1.38, "asymmetry": 0.0, "isotope": "67Zn", "quadrupole_coupling_size_MHz": 4.07, "highest_NQR_line_MHz": 1.22}}}, "ground_state": {"method": "r²SCAN", "program": "dft", "energy_above_hull_meV_per_atom": 74, "magnetic_order": "none"}, "notes_on_the_results": {"notes": ["At Hf, Ru and Zn, a coarser mesh of k-points may change the gradient by up to a quarter, or by 0.04 × 10²¹ V/m² where it is small."]}, "run_times": {"this_property": ["r²SCAN single point with electric field gradients (4 atoms, 13,824 k-points): 25 s on 16 vCPUs (AMD EPYC).", "r²SCAN single point with electric field gradients (4 atoms, 5,776 k-points): 79 s on 4 vCPUs (Intel Xeon).", "Together these used 12 vCPU-minutes."]}}